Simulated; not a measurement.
{"formula": "IrP3O9", "space_group": "Cc", "property": "spin–orbit splittings at the band edges", "method": {"name": "r²SCAN with spin–orbit coupling", "program": "dft", "known_error": "In our tests on 11 semiconductors with no atom heavier than tellurium, r²SCAN's split-off energies were typically 5% under the measured ones (in Carrier and Wei, arXiv:cond-mat/0403409), while its gaps are usually too narrow, and its spin splittings have had only one test against measurement (Sakano et al., arXiv:1205.3005)."}, "notes": ["The bands, and so the gap, were made self-consistent with spin–orbit coupling, with no atom moved.", "Coordinates of k are in the reciprocal axes of the conventional cell.", "The remaining notes are on the crystal's structure and ground state.", "A real form can lie above another if it is made at high pressure or temperature. DFT can also misrank two forms, as r²SCAN puts rutile above anatase, and hcp Co above bcc.", "In our tests on compounds of Rh, Ir, Pd, Pt or Au with oxygen or a halogen, the gap in r²SCAN was typically 30 to 50% narrower than HSE06's, which may itself be too wide.", "With spin–orbit coupling a gap in r²SCAN is usually too narrow, so it needn't be nearer the real one than the gap without."], "caution": "The crystal's structure or ground state is in some doubt; see the notes after the results.", "values": {"r²SCAN_gap_without_the_coupling_eV": 2.79, "r²SCAN_gap_with_the_coupling_eV": 2.62, "valence_top_at": "near k = (0, 0.33, 0)", "conduction_bottom_at": "zone-boundary point k = (0, 1, 0)", "valence_spin_splitting_meV": 11, "valence_spin_splitting_coefficient_α_eV_Å": 0.07, "conduction_spin_splitting_meV": 0, "conduction_spin_splitting_coefficient_α_eV_Å": "under 0.05"}, "structure": {"cell": {"a": 13.118, "b": 19.257, "c": 9.378, "beta": 127.23}, "sites": [["Ir", "4a", 0, 0.0798, 0], ["Ir", "4a", 0.0027, 0.4114, 0.0041], ["Ir", "4a", 0.4793, 0.2561, 0.9684], ["P", "4a", 0.1243, 0.1961, 0.3012], ["P", "4a", 0.1276, 0.1356, 0.8074], ["P", "4a", 0.1447, 0.4746, 0.8384], ["P", "4a", 0.2237, 0.355, 0.7112], ["P", "4a", 0.2506, 0.3131, 0.2552], ["P", "4a", 0.2657, 0.0193, 0.7734], ["P", "4a", 0.3483, 0.1378, 0.6562], ["P", "4a", 0.3518, 0.1965, 0.1561], ["P", "4a", 0.3669, 0.4679, 0.6846], ["O", "4a", 0.0071, 0.2078, 0.2904], ["O", "4a", 0.0198, 0.1123, 0.8094], ["O", "4a", 0.0409, 0.4688, 0.8589], ["O", "4a", 0.0926, 0.1662, 0.6373], ["O", "4a", 0.0984, 0.1675, 0.1338], ["O", "4a", 0.1279, 0.3101, 0.5573], ["O", "4a", 0.1362, 0.3359, 0.0741], ["O", "4a", 0.1359, 0.4659, 0.2299], ["O", "4a", 0.1513, 0.4036, 0.7593], ["O", "4a", 0.1588, 0.0185, 0.1129], ["O", "4a", 0.2102, 0.2634, 0.3509], ["O", "4a", 0.2169, 0.145, 0.4622], ["O", "4a", 0.2214, 0.0731, 0.8543], ["O", "4a", 0.2175, 0.189, 0.9654], ["O", "4a", 0.2712, 0.4047, 0.6256], ["O", "4a", 0.2809, 0.4769, 0.0297], ["O", "4a", 0.3322, 0.0625, 0.7061], ["O", "4a", 0.3349, 0.2673, 0.2244], ["O", "4a", 0.333, 0.3238, 0.8841], ["O", "4a", 0.3361, 0.3656, 0.3932], ["O", "4a", 0.3518, 0.1876, 0.7809], ["O", "4a", 0.366, 0.1384, 0.272], ["O", "4a", 0.3678, 0.0184, 0.4405], ["O", "4a", 0.3987, 0.4937, 0.8577], ["O", "4a", 0.4592, 0.1411, 0.6497], ["O", "4a", 0.4586, 0.2079, 0.1436], ["O", "4a", 0.4804, 0.4495, 0.6909]], "relaxed_in": "r²SCAN", "starting_structure": "a calculated one from the Materials Project"}, "ground_state": {"method": "r²SCAN", "program": "dft", "energy_above_hull_meV_per_atom": 7, "magnetic_order": "none"}, "notes_on_the_results": {"notes": ["Without the coupling, neither edge is a threefold level that lies clear of the other bands, so no split-off energy is given.", "Spins at the valence edge: the band's two branches lie 11 meV apart. The edge lies 0.109 Å⁻¹ from Γ, where time reversal makes them meet, and 4.3 meV higher than the band there. Near Γ they part by 2αk, with a linear coefficient α of 0.07 eV Å roughly along [1 0 1], 0.06 along [0 1 0], and next to nothing at right angles to both. The spins mix Rashba's pattern with Dresselhaus's. Their component along any one axis makes up at most 87% of their squared length, with each direction of k weighted by its splitting squared. But the spin–orbit field that splits the branches keeps less to one axis than the spins do, since they follow it more fully along some axes than along others. The field's share, which is the largest α² over the sum of α² along α's three principal axes, is 61%, and counts as the overall share. Rashba's pattern makes up 32% of the spins' squared length, with the same weights.", "Spins at the conduction edge: the band's two branches lie within 1 meV of each other. Near the zone-boundary point k = (0, 1, 0) they have no splitting that is linear in k, or one with a coefficient under 0.05 eV Å. The fit gives about 0.012, which is too small to be resolved here.", "The remaining notes are on the crystal's structure and ground state.", "The crystal lies 7 meV per atom above another structure of this formula, one from the Materials Project in space group P-1.", "The ground state's band edges weren't searched for again with spin–orbit coupling, so its gap with that may be too wide."]}, "run_times": {"this_property": ["r²SCAN+SOC single point with band energies (78 atoms, 12 k-points, with a search for the band edges over many further k-points): 10 min on 16 vCPUs (AMD EPYC)."]}}